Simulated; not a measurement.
{"formula": "FeRh5Al6", "space_group": "Immm", "property": "Bader charges", "method": {"name": "r²SCAN, with Bader's analysis of the density", "program": "our DFT code", "known_error": "In our tests on over 100 crystals, our DFT code's and VASP's mean charges of an element differed by 0.01 e in the median, and by about 0.3 e at most, in perchlorates, where our DFT code's match a calculation with all the electrons."}, "notes": ["Sites are numbered by element in the order of the structure's list, and are given only where an element's atoms differ by 0.05 e or more.", "A Bader charge is not an oxidation state: in a salt it's usually smaller, and in an alloy it also counts how the atoms share the space.", "Our own script averages the atoms' charges, and gives any maximum of the density on a bond between two like atoms of a non-metal or metalloid to those atoms.", "Electrons between the atoms, as in an electride, count as an atom's unless the density has a maximum there.", "The remaining notes are on the crystal's structure and ground state.", "r²SCAN puts the magnetic metals Cr, Fe and Co too low in energy beside many of their compounds, so one that has been made can seem unstable, most of all where that element is among its competing phases.", "r²SCAN can give a metal moments that are too large, or that the real one lacks, and can choose the wrong order."], "structure": {"cell": {"a": 4.179, "b": 5.914, "c": 12.537}, "sites": [["Fe", "2a", 0, 0, 0], ["Rh", "2d", 0.5, 0, 0.5], ["Rh", "4i", 0, 0, 0.3335], ["Rh", "4j", 0.5, 0, 0.1683], ["Al", "4h", 0, 0.2591, 0.5], ["Al", "8l", 0, 0.2451, 0.1629]], "relaxed_in": "r²SCAN", "starting_structure": "a calculated one from the Alexandria database"}, "values": {"mean_charges_e": {"Fe": -1.43, "Rh": -2.2, "Al": 2.07}, "charges_of_unlike_sites_e": {"Rh1": -2.35, "Rh2": -1.98, "Rh3": -2.35}, "mean_basin_volumes_Å3": {"Fe": 16.8, "Rh": 21.6, "Al": 5.0}}, "ground_state": {"method": "r²SCAN", "program": "our DFT code", "energy_above_hull_meV_per_atom": 2, "magnetic_order": "antiferromagnetic"}, "run_times": {"this_property": ["Our DFT code, r²SCAN single point with Bader charges (24 atoms, 288 k-points, spin-polarised): 95 s on 16 vCPUs (AMD EPYC)."]}}